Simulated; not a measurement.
{"formula": "TiGeVO6", "space_group": "P4_2nm", "property": "phonon spectrum", "method": {"name": "harmonic phonons by finite displacements in r²SCAN+U", "program": "Our DFT code for the forces and phonopy 4.13 for the interpolation, with our own scripts for the force constants and sums", "known_error": "In our tests of r²SCAN, 11 of 136 crystals with a measured structure had an imaginary mode, and in 7 crystals whose lowest mode was at 20i to 73i cm⁻¹, VASP's lay within 9 cm⁻¹ of it."}, "notes": ["The force constants are from frozen waves at 6 distinct wavevectors, on a superlattice that is at least 8 Å across.", "The LO–TO splitting is from Born charges and ε∞ found by perturbation theory in our DFT code with PBEsol+U, on the crystal as relaxed in PBEsol+U, with a U of 2.4 eV on V, so the longitudinal modes and the highest frequency are less sure than the rest.", "The zone's boundary is listed only where a wave doubles the cell.", "The dispersion's lines are in the reciprocal axes of the conventional cell, and run from Γ up to the wave that doubles the primitive cell. A point with * is interpolated, which is least sure for the lowest branches, and can make a real mode imaginary. At ζ = 0 the longitudinal modes have their shift for that direction. On a superlattice under 10 Å across, a low mode with * can be off by half or more, as one was in our test of HfVGe.", "A negative frequency is an imaginary one.", "The remaining notes are on the crystal's structure and ground state.", "r²SCAN+U can choose the wrong magnetic order, or give one to a crystal that really has none.", "A U can give moments to a compound with one d electron that really has none, as it does the metal SrVO₃, and VO₂, whose ions really pair."], "caution": "Some of these results are doubtful; see the notes after them.", "values": {"has_imaginary_modes": true, "most_imaginary_frequency_cm-1": -29, "most_imaginary_at": "A", "highest_frequency_cm-1": 825, "optical_frequencies_at_gamma_cm-1": [9, 9, 147, 147, 157, 182, 212, 212, 229, 287, 294, 294, 313, 313, 314, 318, 318, 322, 336, 336, 350, 365, 388, 388, 391, 398, 419, 419, 426, 466, 472, 472, 475, 475, 516, 528, 528, 531, 549, 549, 553, 582, 610, 643, 643, 643, 700, 731, 736, 778, 825], "frequencies_at_zone_boundary_cm-1": {"A": [-29, -29, 126, 126, 170, 170, 221, 235, 235, 237, 251, 251, 251, 258, 274, 274, 302, 302, 313, 313, 326, 332, 339, 345, 357, 357, 402, 402, 409, 420, 426, 440, 461, 461, 472, 472, 474, 476, 488, 488, 508, 519, 545, 545, 582, 582, 649, 649, 708, 742, 758, 784, 784, 800], "M": [-26, -26, 126, 126, 148, 148, 166, 166, 210, 210, 253, 253, 286, 286, 314, 314, 326, 326, 343, 343, 344, 344, 354, 354, 361, 361, 375, 375, 383, 383, 417, 417, 433, 433, 480, 480, 485, 485, 504, 504, 506, 506, 533, 533, 588, 588, 651, 651, 723, 723, 773, 773, 793, 793], "Z": [-16, -16, 92, 92, 133, 133, 179, 179, 184, 184, 208, 208, 261, 261, 261, 261, 303, 303, 333, 333, 341, 341, 365, 365, 377, 377, 410, 410, 445, 445, 453, 453, 455, 455, 469, 469, 524, 524, 532, 532, 546, 546, 566, 566, 625, 625, 642, 642, 705, 705, 743, 743, 808, 808], "X": [120, 120, 157, 157, 186, 186, 196, 196, 212, 212, 224, 224, 271, 271, 287, 287, 294, 294, 302, 302, 321, 321, 356, 356, 386, 386, 400, 400, 423, 423, 433, 433, 455, 455, 480, 480, 503, 503, 521, 521, 548, 548, 572, 572, 630, 630, 642, 642, 716, 716, 742, 742, 821, 821], "R": [124, 124, 166, 166, 175, 175, 189, 189, 222, 222, 229, 229, 280, 280, 289, 289, 296, 296, 316, 316, 323, 323, 330, 330, 369, 369, 394, 394, 411, 411, 440, 440, 465, 465, 488, 488, 508, 508, 521, 521, 548, 548, 576, 576, 632, 632, 646, 646, 686, 686, 785, 785, 795, 795]}, "dispersion_cm-1": {"(ζ, 0, 0)": {"ζ = 0": [0, 0, 0, 9, 115, 147, 155, 157, 182, 213, 229, 287, 291, 294, 307, 313, 313, 314, 318, 322, 335, 336, 350, 365, 381, 388, 391, 398, 419, 419, 426, 437, 466, 472, 474, 475, 488, 516, 528, 531, 542, 549, 553, 582, 600, 610, 643, 643, 700, 731, 736, 778, 795, 825], "ζ = 1/4*": [87, 107, 123, 137, 145, 146, 156, 174, 194, 232, 239, 245, 258, 265, 274, 290, 304, 313, 318, 332, 346, 347, 359, 362, 376, 384, 396, 403, 417, 421, 430, 441, 451, 464, 475, 481, 489, 516, 518, 528, 541, 550, 561, 578, 605, 624, 636, 661, 704, 724, 727, 770, 806, 825], "ζ = 1/2": [120, 120, 157, 157, 186, 186, 196, 196, 212, 212, 224, 224, 271, 271, 287, 287, 294, 294, 302, 302, 321, 321, 356, 356, 386, 386, 400, 400, 423, 423, 433, 433, 455, 455, 480, 480, 503, 503, 521, 521, 548, 548, 572, 572, 630, 630, 642, 642, 716, 716, 742, 742, 821, 821]}, "(ζ, ζ, 0)": {"ζ = 0": [0, 0, 0, 9, 115, 147, 155, 157, 182, 213, 229, 287, 291, 294, 307, 313, 313, 314, 318, 322, 335, 336, 350, 365, 381, 388, 391, 398, 419, 419, 426, 437, 466, 472, 474, 475, 488, 516, 528, 531, 542, 549, 553, 582, 600, 610, 643, 643, 700, 731, 736, 778, 795, 825], "ζ = 1/4*": [66, 110, 111, 126, 152, 170, 186, 199, 216, 221, 233, 239, 253, 264, 282, 294, 308, 318, 319, 325, 333, 340, 356, 369, 379, 384, 388, 397, 412, 414, 420, 444, 446, 455, 465, 478, 495, 500, 506, 523, 532, 557, 568, 572, 573, 627, 641, 646, 706, 719, 747, 775, 811, 819], "ζ = 1/2": [-26, -26, 126, 126, 148, 148, 166, 166, 210, 210, 253, 253, 286, 286, 314, 314, 326, 326, 343, 343, 344, 344, 354, 354, 361, 361, 375, 375, 383, 383, 417, 417, 433, 433, 480, 480, 485, 485, 504, 504, 506, 506, 533, 533, 588, 588, 651, 651, 723, 723, 773, 773, 793, 793]}, "(0, 0, ζ)": {"ζ = 0": [0, 0, 0, 9, 9, 147, 147, 157, 182, 213, 213, 229, 287, 294, 294, 313, 313, 313, 318, 318, 336, 336, 350, 355, 388, 388, 391, 395, 419, 419, 426, 466, 472, 472, 475, 475, 516, 528, 528, 531, 549, 549, 553, 577, 607, 643, 643, 643, 700, 710, 731, 743, 778, 825], "ζ = 1/4*": [-12, -12, 58, 58, 93, 144, 144, 164, 203, 210, 210, 211, 263, 273, 273, 307, 309, 309, 318, 328, 328, 349, 349, 373, 384, 384, 384, 410, 429, 429, 438, 462, 466, 466, 473, 473, 518, 529, 530, 530, 548, 548, 557, 574, 613, 637, 642, 642, 699, 712, 738, 739, 790, 821], "ζ = 1/2": [-16, -16, 92, 92, 133, 133, 179, 179, 184, 184, 208, 208, 261, 261, 261, 261, 303, 303, 333, 333, 341, 341, 365, 365, 377, 377, 410, 410, 445, 445, 453, 453, 455, 455, 469, 469, 524, 524, 532, 532, 546, 546, 566, 566, 625, 625, 642, 642, 705, 705, 743, 743, 808, 808]}}, "density_of_states": {"bin_width_cm-1": 50, "percent_of_modes": [0, 2, 5, 8, 8, 8, 11, 8, 9, 10, 8, 6, 5, 2, 3, 4, 2], "percent_imaginary": "<0.1"}, "mean_frequency_cm-1": null, "zero_point_energy_meV_per_atom": null, "vibrational_entropy_J_per_K_mol_atoms": null, "isochoric_heat_capacity_J_per_K_mol_atoms": null}, "structure": {"cell": {"a": 4.486, "c": 8.824}, "sites": [["Ti", "2a", 0, 0, 0], ["Ge", "2a", 0, 0, 0.3387], ["V", "2a", 0, 0, 0.6708], ["O", "4c", 0.1911, 0.1911, 0.5029], ["O", "4c", 0.1986, 0.1986, 0.1783], ["O", "4c", 0.2018, 0.2018, 0.8404]], "relaxed_in": "r²SCAN+U (U = 1.4 eV on Ti and 1 eV on V)", "starting_structure": "a calculated one from the Alexandria database"}, "ground_state": {"method": "r²SCAN+U", "program": "our DFT code", "energy_above_hull_meV_per_atom": 16, "magnetic_order": "antiferromagnetic"}, "notes_on_the_results": {"notes": ["There are imaginary modes at 3 of the 6 wavevectors that were calculated. The lowest calculated mode is 29i cm⁻¹ at A. It has 43% of its kinetic energy on Ti, 38% on V and 16% on Ge, and moves the atoms mostly perpendicular to c. Ti moves furthest. So the crystal would distort at 0 K, unless zero-point motion prevents it. Heat can make such a structure stable, which harmonic phonons can't show.", "The optical frequencies at Γ are without the shift of the longitudinal modes, which takes none above the highest.", "The sums over the modes don't count as values, since they need every mode to be real. With every imaginary mode taken as a real one of the same size, the sums over the zone give a mean frequency of 411 cm⁻¹, a zero-point energy of 76.5 meV per atom, and at 298 K an entropy of 15.2 and a heat capacity of 17.9 J/(K·mol of atoms). The lowest gap in the spectrum runs from 662 to 674 cm⁻¹.", "The forces are those of its calculated antiferromagnetic order at 0 K."]}, "run_times": {"this_property": ["Our DFT code, r²SCAN+U single point (18 atoms, 128 k-points, spin-polarised): 52 s on 4 vCPUs (AMD EPYC).", "Our DFT code, r²SCAN+U single point, 73 runs (spin-polarised): from 22 s (18 atoms, 128 k-points) to 78 s (36 atoms, 64 k-points) on 16 vCPUs (AMD EPYC), summing to 60 min.", "Our DFT code, PBEsol+U single point, 5 runs (18 atoms, spin-polarised): from 9 s (36 k-points, light settings) to 33 s (216 k-points) on 4 vCPUs (AMD EPYC), summing to 83 s.", "Our DFT code, PBEsol+U search for the lowest filling of the orbitals, 2 runs (18 atoms, 18 k-points, spin-polarised, light settings): 8 to 35 s each on 4 vCPUs (AMD EPYC).", "Our DFT code, PBEsol+U relaxation (18 atoms, 75 k-points, spin-polarised, 6 steps): 15 s on 16 vCPUs (AMD EPYC).", "Our DFT code, PBEsol+U single point with band energies, 2 runs (18 atoms, 216 k-points, spin-polarised): 15 s (bands at 21 k-points) and 29 s (bands at 87 k-points) on 16 vCPUs (AMD EPYC).", "Our DFT code, PBEsol+U DFPT permittivity and Born charges with their ground state (18 atoms, 100 k-points, further k-points of its own for the field's response, spin-polarised): 62 s on 16 vCPUs (AMD EPYC).", "phonopy, phonon spectrum and thermal properties from given force constants (18 atoms): 3 s on 4 vCPUs (AMD EPYC).", "phonopy, phonon density of states from given force constants (18 atoms): 2 s on 4 vCPUs (AMD EPYC).", "phonopy, phonon dispersion from given force constants (18 atoms): 1 s on 4 vCPUs (AMD EPYC).", "Together these used 17 vCPU-hours."]}}